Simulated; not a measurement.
{"formula": "ZnO", "crystal": "ZnO", "space_group": "P6_3mc", "property": "how much a point defect lowers the lattice thermal conductivity", "of": {"defect": "Li on Zn's site", "site": "2b (0.3333, 0.6667, -0.0003)", "charge": -1, "unpaired_electrons": 0, "guest's_distance_from_that_site_in_r²SCAN_Å": 0.0, "masses_amu": {"Li": 6.9, "Zn": 65.4}, "1e20_per_cm3_as_percent_of_the_atoms": 0.12}, "series": ["Defects on Zn's site in ZnO, at a charge of −1, as scatterers of heat", "Li on Zn's site in ZnO, at each charge, as a scatterer of heat", "Li on Zn's site in different crystals, at a charge of −1, as a scatterer of heat"], "method": {"programs": "VASP 6.6.1 for the forces, phono3py 4.13 for three-phonon scattering and the Boltzmann equation, FourPhonon 1.3 for four-phonon scattering, and our own scripts for the sum over the three lowest branches, isotope scattering (by Tamura's formula), relaxations, force constants and T-matrix", "steps": ["The defect's spin and starting structure were taken from a separate search of ours in VASP, among several structures.", "It was relaxed in r²SCAN in supercells of 72 and 192 sites, and from r²SCAN's structure in HSE06 and in PBEsol in 72, each at that method's own lattice constants, in a uniform background charge. Since one k-point can distort a defect in the small supercell, r²SCAN relaxed it there with 3 symmetric ones, and the force that one alone then leaves was taken out of the other two methods' relaxations. Its distances and stretching constants are given for the large supercell in r²SCAN, and for the small one in the other two.", "In each of those, force constants were calculated for the guest and its first neighbours, and for any far-moved or spin-bearing atoms and their neighbours, by moves of ±0.02 Å, with symmetry used for equivalent atoms. In r²SCAN's small supercell that was done for the nearest 18 atoms, out to about the second neighbours, and every method takes the outer ones' part from there. HSE06 and PBEsol take the change from the small supercell to the large one from r²SCAN. Further out, to about 9 Å, the change in the force constants comes from the defect's strain and the pure crystal's third-order constants.", "Each phonon's rate of scattering is the T-matrix's, which holds to all orders for one defect in an endless crystal (after Mingo and others, 2010). It's averaged over the defect's orientations, multiplied by the concentration, and added to the phonon's other rates. A rate that is given for a frequency is a weighted mean over the phonons within about 12% of it, each scaled to it as the fourth power (or within about 20% and as the square, for the pure crystal's). So near a sharp resonance it can be far from the rate at that very frequency. Mass and bonds interfere, so their separate parts don't add up to the whole. A resonance here is a frequency at which one scattering channel's phase shift rises through an odd multiple of π/2, where that channel scatters as strongly as it can. It may be sharp or very broad, and is counted only if the shift goes on by at least 0.1π before it falls back. The shifts are found with the crystal's spectrum smoothed over about 0.2% of its highest frequency, so a resonance that needs a sharper feature of that spectrum, such as a flat band's edge, isn't counted. In 200 tests on coarser grids of frequencies and wavevectors, 96% gave the same result within 3%. In the others the lowest resonance moved by up to 60%, or was found on only one grid.", "The pure crystal was relaxed in each method, at 0 K and with no thermal expansion. HSE06's was relaxed in r²SCAN with the hybrid's change in the forces and stress added, as found in a supercell of 72 atoms.", "Its harmonic force constants come from moving each atom by ±0.02 Å, in r²SCAN in a supercell of 192 atoms. HSE06's and PBEsol's are those, plus the method's own difference from r²SCAN in 72 atoms. Each supercell has one k-point, away from Γ, and a cutoff of 420 eV. The dipoles' long-range part has VASP's Born charges in PBEsol, and the electronic permittivity in r²SCAN from our DFT code. It's multiplied by 1.09 in HSE06 and 0.88 in PBEsol, as fitted to their distant force constants.", "Its third- and fourth-order constants were fitted to the forces in small, randomly shaken supercells, in r²SCAN and in PBEsol. HSE06 has no fit of its own. It takes r²SCAN's, with the third order multiplied by 0.94, the ratio of the two methods' cubic forces in one shaken supercell.", "The conductivity is the lattice's alone, with three-phonon, four-phonon and natural isotope scattering, and is a mean over directions unless one is named. Relaxation times were summed over a mesh of 10,625 wavevectors, except in the three lowest branches, which our own script summed over 6,000 distinct ones that crowd towards Γ. There the three- and four-phonon rates are interpolated, with the three-phonon ones near Γ calculated on meshes two and four times as fine. For longer waves than were calculated, both are taken to fall as the square of the frequency. What the full solution of the Boltzmann equation adds to the relaxation times' result was taken from a mesh of 2,025 wavevectors, and the tunnelling between branches was added."], "known_error": "This method missed our pass mark against measurements at 300 K. For 11 impurities that give few free carriers, r²SCAN's added thermal resistivity is typically off by a factor of 1.6, either way, where the mark was 1.5. The worst three are off by 2.5 to 3, and the conductivity itself typically by 22%. Of 21 pairs of their samples that differ clearly, 15 are in the right order. A twelfth impurity gave no result. No oxide is in that check. It's much worse for dopants that give free carriers. For five in Si, 3C-SiC and GaN, the measured added resistivity is typically four times r²SCAN's, and can be far more, probably because the carriers' own scattering is left out. So these values aren't those of a crystal with that many free carriers. The change in the force constants is cut off beyond the nearest atoms, in every method alike. Against r²SCAN's own forces for a frozen sound wave, on ten dopants, that put the bonds' part of the scattering off by about 10% in the middle of the acoustic band, and by a typical factor of 1.5 (2.7 at worst) at the lowest frequencies tested, either way. Against published calculations of 12 defects, r²SCAN's added resistivity is within 40% for nine. For three shallow dopants it's about two to four times smaller than theirs, which we haven't explained."}, "results": {"r²SCAN": {"mean_conductivity_at_300_K_without_free_carriers_W_per_m_K": {"pure": 45.6, "1e17 per cm³": 45.6, "1e18 per cm³": 45.5, "1e19 per cm³": 44.4, "1e20 per cm³": 36.8, "1e21 per cm³": 17.7}, "defects_per_cm3_that_lower_it_by": {"a tenth": 4.3e+19, "half": 5.5e+20}, "with_1e20_defects_per_cm3": {"fall_at_300_K_percent": 19, "added_thermal_resistivity_at_300_K_m_K_per_kW": 5.2, "conductivity_at_300_K_with_part_of_the_scattering_W_per_m_K": {"the change of mass alone": 39.8, "the change of the bonds alone": 40.1}, "other_conductivities_W_per_m_K": {"across c, at 300 K": {"pure": 44.1, "with_defects": 35.7}, "along c, at 300 K": {"pure": 48.6, "with_defects": 39.0}, "at 200 K": {"pure": 77.9, "with_defects": 56.8}, "at 400 K": {"pure": 31.5, "with_defects": 26.9}, "at 600 K": {"pure": 18.9, "with_defects": 17.0}, "with boundaries that limit free paths to 20 nm, at 300 K": {"pure": 11.0, "with_defects": 9.62}, "with boundaries that limit free paths to 100 nm, at 300 K": {"pure": 22.2, "with_defects": 18.1}, "with boundaries that limit free paths to 1000 nm, at 300 K": {"pure": 36.3, "with_defects": 29.0}}, "below_which_half_of_the_heat_is_carried_by_relaxation_times_at_300_K": {"frequency_THz": {"pure": 2.4}, "free_path_nm": {"pure": 98}}, "mean_scattering_rates_of_phonons_at_300_K_per_ns": {"1.5 THz": {"by_the_defects": 1.1, "by_their_mass_alone": 0.59, "by_their_bonds_alone": 0.5, "in_the_pure_crystal": 14}, "2 THz": {"by_the_defects": 3.3, "by_their_mass_alone": 1.7, "by_their_bonds_alone": 1.5, "in_the_pure_crystal": 22}, "3 THz": {"by_the_defects": 27, "by_their_mass_alone": 12, "by_their_bonds_alone": 17, "in_the_pure_crystal": 72}, "4 THz": {"by_the_defects": 44, "by_their_mass_alone": 32, "by_their_bonds_alone": 15, "in_the_pure_crystal": 120}}}, "lowest_resonance": {"frequency_THz": 5.5}, "the_guest's_neighbours": [{"to": "4 O", "distance_Å": 1.98, "stretching_constant_eV_per_Å2": 1.5}], "Zn's_neighbours_in_the_pure_crystal": [{"to": "3 O", "distance_Å": 1.97, "stretching_constant_eV_per_Å2": 6.0}, {"to": "1 O", "distance_Å": 1.98, "stretching_constant_eV_per_Å2": 5.6}], "principal_stiffnesses_against_moving_that_atom_alone_eV_per_Å2": {"Li": [4.7, 5.0, 5.0], "Zn in the pure crystal": [10.8, 11.5, 11.5]}}, "HSE06": {"mean_conductivity_at_300_K_without_free_carriers_W_per_m_K": {"pure": 51.5, "1e17 per cm³": 51.5, "1e18 per cm³": 51.4, "1e19 per cm³": 50.2, "1e20 per cm³": 41.7, "1e21 per cm³": 20.5}, "defects_per_cm3_that_lower_it_by": {"a tenth": 4.4e+19, "half": 5.7e+20}, "with_1e20_defects_per_cm3": {"fall_at_300_K_percent": 19, "added_thermal_resistivity_at_300_K_m_K_per_kW": 4.6, "conductivity_at_300_K_with_part_of_the_scattering_W_per_m_K": {"the change of mass alone": 45.3, "the change of the bonds alone": 44.3}, "other_conductivities_W_per_m_K": {"across c, at 300 K": {"pure": 50.4, "with_defects": 40.9}, "along c, at 300 K": {"pure": 53.7, "with_defects": 43.3}, "at 200 K": {"pure": 88.8, "with_defects": 65.0}, "at 400 K": {"pure": 35.4, "with_defects": 30.3}, "at 600 K": {"pure": 21.1, "with_defects": 19.1}, "with boundaries that limit free paths to 20 nm, at 300 K": {"pure": 11.0, "with_defects": 9.6}, "with boundaries that limit free paths to 100 nm, at 300 K": {"pure": 22.6, "with_defects": 18.5}, "with boundaries that limit free paths to 1000 nm, at 300 K": {"pure": 39.1, "with_defects": 31.3}}, "below_which_half_of_the_heat_is_carried_by_relaxation_times_at_300_K": {"frequency_THz": {"pure": 2.3}, "free_path_nm": {"pure": 140}}, "mean_scattering_rates_of_phonons_at_300_K_per_ns": {"1.5 THz": {"by_the_defects": 0.98, "by_their_mass_alone": 0.53, "by_their_bonds_alone": 0.45, "in_the_pure_crystal": 11}, "2 THz": {"by_the_defects": 2.9, "by_their_mass_alone": 1.5, "by_their_bonds_alone": 1.5, "in_the_pure_crystal": 18}, "3 THz": {"by_the_defects": 23, "by_their_mass_alone": 8.8, "by_their_bonds_alone": 17, "in_the_pure_crystal": 66}, "4 THz": {"by_the_defects": 42, "by_their_mass_alone": 29, "by_their_bonds_alone": 25, "in_the_pure_crystal": 130}}}, "lowest_resonance": "none up to 5.7 THz, below which over 90% of the pure crystal's heat is carried", "the_guest's_neighbours": [{"to": "4 O", "distance_Å": 1.99, "stretching_constant_eV_per_Å2": 1.1}], "Zn's_neighbours_in_the_pure_crystal": [{"to": "3 O", "distance_Å": 1.98, "stretching_constant_eV_per_Å2": 5.6}, {"to": "1 O", "distance_Å": 1.99, "stretching_constant_eV_per_Å2": 5.2}], "principal_stiffnesses_against_moving_that_atom_alone_eV_per_Å2": {"Li": [4.2, 4.5, 4.5], "Zn in the pure crystal": [10.6, 11.4, 11.4]}}, "PBEsol": {"mean_conductivity_at_300_K_without_free_carriers_W_per_m_K": {"pure": 44.0, "1e17 per cm³": 43.9, "1e18 per cm³": 43.8, "1e19 per cm³": 42.8, "1e20 per cm³": 35.8, "1e21 per cm³": 17.6}, "defects_per_cm3_that_lower_it_by": {"a tenth": 4.5e+19, "half": 5.9e+20}, "with_1e20_defects_per_cm3": {"fall_at_300_K_percent": 19, "added_thermal_resistivity_at_300_K_m_K_per_kW": 5.2, "conductivity_at_300_K_with_part_of_the_scattering_W_per_m_K": {"the change of mass alone": 38.6, "the change of the bonds alone": 39.0}, "other_conductivities_W_per_m_K": {"across c, at 300 K": {"pure": 42.8, "with_defects": 34.9}, "along c, at 300 K": {"pure": 46.3, "with_defects": 37.5}, "at 200 K": {"pure": 75.2, "with_defects": 55.6}, "at 400 K": {"pure": 30.4, "with_defects": 26.1}, "at 600 K": {"pure": 17.9, "with_defects": 16.3}, "with boundaries that limit free paths to 20 nm, at 300 K": {"pure": 10.4, "with_defects": 9.05}, "with boundaries that limit free paths to 100 nm, at 300 K": {"pure": 20.8, "with_defects": 17.1}, "with boundaries that limit free paths to 1000 nm, at 300 K": {"pure": 34.5, "with_defects": 27.8}}, "below_which_half_of_the_heat_is_carried_by_relaxation_times_at_300_K": {"frequency_THz": {"pure": 2.2}, "free_path_nm": {"pure": 110}}, "mean_scattering_rates_of_phonons_at_300_K_per_ns": {"1.5 THz": {"by_the_defects": 1.1, "by_their_mass_alone": 0.62, "by_their_bonds_alone": 0.49, "in_the_pure_crystal": 13}, "2 THz": {"by_the_defects": 3.3, "by_their_mass_alone": 1.8, "by_their_bonds_alone": 1.5, "in_the_pure_crystal": 22}, "3 THz": {"by_the_defects": 27, "by_their_mass_alone": 13, "by_their_bonds_alone": 15, "in_the_pure_crystal": 77}, "4 THz": {"by_the_defects": 45, "by_their_mass_alone": 36, "by_their_bonds_alone": 15, "in_the_pure_crystal": 120}}}, "lowest_resonance": {"frequency_THz": 5.3}, "the_guest's_neighbours": [{"to": "4 O", "distance_Å": 1.97, "stretching_constant_eV_per_Å2": 1.5}], "Zn's_neighbours_in_the_pure_crystal": [{"to": "4 O", "distance_Å": 1.97, "stretching_constant_eV_per_Å2": 5.6}], "principal_stiffnesses_against_moving_that_atom_alone_eV_per_Å2": {"Li": [4.4, 4.7, 4.7], "Zn in the pure crystal": [10.4, 10.9, 10.9]}}}, "agreement": "At 300 K, 1e20 of these defects per cm³ lower the mean conductivity by 19% in r²SCAN, 19% in HSE06 and 19% in PBEsol. So the methods agree closely on the added resistivity, whose largest value is 1.15 times the smallest. Beside that of the Zn that it replaces, the guest's mean stiffness is 57% lower in r²SCAN, 61% lower in HSE06 and 57% lower in PBEsol. In every method the changes of mass and of the bonds scatter about equally. The lowest resonance is at 5.5 THz in r²SCAN and 5.3 THz in PBEsol, but HSE06 has none in the range that was searched.", "structure": {"host": {"cell_in_Å": {"r²SCAN": {"a": 3.241, "c": 5.22}, "HSE06": {"a": 3.255, "c": 5.244}, "PBEsol": {"a": 3.236, "c": 5.225}}, "sites_in_r²SCAN": [["Zn", "2b", 0.3333, 0.6667, -0.0003], ["O", "2b", 0.3333, 0.6667, 0.3793]], "starting_structure": "a measured one from the Crystallography Open Database"}, "the_guest's_place_in_r²SCAN_as_fractions_of_the_cell": [0.333, 0.667, 0.999], "nearby_atoms_in_r²SCAN_in_Å_from_the_guest_with_x_along_a_and_y_in_the_plane_of_a_and_b": [["Li", 0.0, 0.0, 0.0], ["O", -1.62, -0.94, -0.63], ["O", 0.0, 0.0, 1.98], ["O", 1.62, -0.94, -0.63], ["O", 0.0, 1.87, -0.63], ["Zn", 1.59, -0.92, 2.56], ["Zn", 0.0, 1.84, 2.56], ["Zn", -1.59, -0.92, 2.56], ["Zn", 1.6, -0.92, -2.56], ["Zn", 0.0, 1.85, -2.56], ["Zn", -1.6, -0.92, -2.56], ["Zn", -1.59, 2.77, 0.0], ["Zn", 1.61, -2.76, 0.0], ["Zn", 3.2, -0.01, 0.0], ["Zn", 1.59, 2.77, 0.0], ["Zn", -3.2, -0.01, 0.0], ["Zn", -1.6, -2.76, 0.0], ["O", 0.0, 0.0, -3.27]]}, "notes": {"on all the methods": ["These values are for this defect alone, spread at random, with no clusters or precipitates. The higher concentrations may be far more than the crystal can dissolve.", "A charged defect comes with free carriers or with other defects that balance its charge, and their own scattering is left out, as is any heat that carriers conduct. For a shallow dopant, the free carriers can scatter more than the dopant does.", "The charge's pull on the ions is included only within the supercell. In 16 tests in r²SCAN, carrying it on to 11 Å by Coulomb's law typically raised the added resistivity by about 10% (from −4 to +21%), so it's probably a little low here, unless other charges screen that pull. The rates at the lowest frequencies typically rose by half, and at most nearly threefold, while some others fell. In 56 more tests it moved the lowest resonance by over 10% in about a tenth, and at most by a factor of two.", "Spin–orbit coupling is left out.", "In r²SCAN, the added resistivity at 1e20 per cm³ changes by 3.5% without the finest mesh of wavevectors, by relaxation times, and by 12% if the second neighbours' own force constants come from the strain alone.", "The pure crystal's own force constants and scattering rates were calculated once beforehand, in 715 core-hours, which the runs below leave out.", "VASP prints its BRMIX warning once in a charged cell's first, rough run, since that starts from neutral atoms' density. That one is harmless."]}, "run_times": ["r²SCAN relaxation in VASP, 2 runs (72 to 192 atoms): 1,464 to 2,431 s each on 32 vCPUs (AMD EPYC).", "r²SCAN relaxation in VASP (72 atoms): 131 s on 16 vCPUs (Intel Xeon).", "r²SCAN force constants in VASP, 2 runs (72 atoms): 2,986 to 3,697 s each on 16 vCPUs (AMD EPYC).", "the change in the force constants, and the supercell's stability, 8 runs: 1 to 2 s each on 4 vCPUs (AMD EPYC, Intel Xeon).", "r²SCAN force constants in VASP, 3 runs (192 atoms): 1,984 to 3,576 s each on 32 vCPUs (Intel Xeon).", "the T-matrix, and the Boltzmann equation in phono3py, 3 runs: 211 to 284 s each on 16 vCPUs (AMD EPYC).", "the scattering's phase shifts, for any resonances, 3 runs: 49 to 69 s each on 16 vCPUs (AMD EPYC).", "HSE06 relaxation in VASP (72 atoms): 570 s on 32 vCPUs (AMD EPYC).", "HSE06 force constants in VASP, 3 runs (72 atoms): 1,283 to 1,522 s each on 32 vCPUs (AMD EPYC).", "PBEsol relaxation in VASP (72 atoms): 128 s on 16 vCPUs (Intel Xeon).", "PBEsol force constants in VASP (72 atoms): 1,060 s on 16 vCPUs (AMD EPYC)."]}